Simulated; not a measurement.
{"formula": "TiBe3", "space_group": "R-3m", "property": "magnetic ground state among collinear orders", "method": {"name": "r²SCAN", "program": "dft", "known_error": "On metals with no moment on V to Ni or in an f shell in our tests, it told rightly whether a magnet has a net moment or is an antiferromagnet in 4 of 7, gave moments to 7 of 18 that have no magnetic order, and made weak magnets' moments several times too large. Its competing phases and elements may have used one too. Put on one zero, their energies agreed within 0.13 meV per atom in nine of ten, but about one magnetic run in fifty ended in another state."}, "notes": ["The moments are spins alone, and a site's is that within a sphere whose radius is about 0.4 of its atom's shortest bond.", "A label such as Ti1 counts that element's sites, in the structure's order.", "The polarisation is averaged over about 0.1 eV.", "r²SCAN can give a metal moments that are too large, or that the real one lacks, and can choose the wrong order."], "caution": "Some of these results are doubtful; see the notes after them.", "structure": {"cell": {"a": 4.481, "c": 21.153}, "sites": [["Ti", "3a", 0, 0, 0], ["Ti", "6c", 0, 0, 0.1422], ["Be", "3b", 0, 0, 0.5], ["Be", "6c", 0, 0, 0.3339], ["Be", "18h", 0.1656, 0.8344, 0.2521]], "relaxed_in": "r²SCAN", "starting_structure": "a calculated one from the Materials Project"}, "values": {"magnetic_order": "ferromagnetic", "kind_of_order_is_decided_in_this_method": true, "net_moment_μB_per_formula_unit": 0.93, "magnetisation_T": 0.27, "site_moments_μB": {"Ti1": 0.39, "Ti2": 0.76}, "spin_polarisation_at_fermi_level_percent": 19, "list_of_orders": [{"order": "parallel spins", "energy_meV_per_magnetic_atom": 0}, {"order": "spins opposed in none of the Ti2–Ti2 pairs at 2.79 Å and half of the Ti1–Ti2 pairs at 3.01 Å", "energy_meV_per_magnetic_atom": 16.9}, {"order": "spins opposed in 1/3 of the Ti2–Ti2 pairs at 2.79 Å and none of the Ti1–Ti2 pairs at 3.01 Å", "energy_meV_per_magnetic_atom": 41}]}, "ground_state": {"method": "r²SCAN", "program": "dft", "energy_above_hull_meV_per_atom": 0}, "notes_on_the_results": {"notes": ["By their coarse meshes of k-points, the list's energies can be several meV off.", "This is the lowest state found from 11 collinear starts. The list's distances and energies, per Ti, are from rougher runs with fewer k-points, on the structure relaxed from parallel spins. With the two compared states relaxed and with the full k-points, the best other state lies 12.8 meV per Ti higher. The list leaves out further states, from +68 up."]}}